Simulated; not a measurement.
{"formula": "MgGaF5", "space_group": "C222_1", "property": "point defect", "of": {"defect": "F vacancy", "site": ["F", "8c", 0.1953, 0.1018, 0.9973]}, "method": {"name": "r²SCAN supercell at one k-point, searched from several starting structures in PBEsol, corrected for its size, and set against HSE06's band edges", "program": "VASP 6.6.1, with our DFT code for the band edges and the permittivity, and pydefect 0.10.1 for the correction", "known_error": "Seven anion vacancies' levels were 0.6 eV from measured ones on average; formation energies were 0.5 eV off for Schottky and Frenkel pairs, nearly all in halides, and a like calculation of neutral oxygen vacancies was 0.8 eV off."}, "notes": ["Charges from +1 to −1 were calculated, in a supercell of 84 atoms whose images lie 10.0 Å apart. There, at one mean-value k-point, away from Γ, VASP relaxed nine defect structures with PBEsol, and then, with r²SCAN, the best at each charge that the defect held. A relaxation stops, often at its first step in the second functional, once it is predicted to gain under 4 meV more in the first or 8 meV in the second, and that gain is counted. One that runs out of steps may have up to 50 meV left. The size correction (after Kumagai and Oba) uses a static permittivity of 5.5 to 6.5 by axis. Of three sites it is on the one that is lowest at a charge of +1, by 0.24 and 0.25 eV in PBEsol. Its other charges were started only there, and on another site its levels may differ.", "The remaining notes are on the crystal's structure and ground state.", "The gap of a halide in r²SCAN is typically 25 to 35% too narrow, by our tests."], "caution": "Some of these results are doubtful; see the notes after them.", "structure": {"cell": {"a": 4.744, "b": 14.141, "c": 4.575}, "sites": [["Mg", "4b", 0, 0.1887, 0.25], ["Ga", "4b", 0, 0.4083, 0.25], ["F", "4a", 0.6626, 0, 0], ["F", "8c", 0.1716, 0.3026, 0.0338], ["F", "8c", 0.1953, 0.1018, 0.9973]], "relaxed_in": "r²SCAN", "starting_structure": "a calculated one, made by putting other elements into a structure from the Materials Project or the Crystallography Open Database and relaxing it with the learned potential PET-OMat"}, "values": {"host_band_gap_eV": 8.34, "stable_charges": [1, 0, -1], "further_charges_may_be_stable": true, "transition_levels": [{"charges": "+1/0", "above_valence_band_eV": 6.2, "below_conduction_band_eV": 2.14}, {"charges": "0/-1", "above_valence_band_eV": 6.42, "below_conduction_band_eV": 1.91}], "formation_energy_with_fermi_level_at_valence_band_top_eV": {"+1": -4.19, "0": 2.01, "-1": 8.43}, "formation_energy_with_fermi_level_in_mid_gap_eV": -0.03, "growth_for_these_energies": {"favours_the_defect": "most", "chemical_potentials_from_elements_at_0_K_eV": {"F": -3.87}, "in_equilibrium_with": ["the phases into which the crystal would decompose, in its place", "elemental Ga", "solid GaF₃ from the Materials Project"]}, "opposite_growth": {"chemical_potentials_from_elements_at_0_K_eV": {"F": -1.09}, "in_equilibrium_with": ["the phases into which the crystal would decompose, in its place", "F₂ gas at 1000 K and 1 bar"], "adds_to_formation_energy_eV": 2.78}, "unpaired_electrons": {"+1": 0, "0": 1, "-1": 0}, "capture_of_a_carrier": {"charge_before": 0, "captures": "hole", "zero_phonon_line_eV": 6.2, "relaxation_energy_eV": 2.42, "mean_phonon_energy_meV": 46, "huang_rhys_factor": 53.0, "classical_barrier_to_nonradiative_capture_eV": 1.48, "emission_peak_if_radiative_eV": 3.79, "emission_width_at_300_K_eV": 0.93}}, "ground_state": {"method": "r²SCAN", "program": "our DFT code", "energy_above_hull_meV_per_atom": 17, "magnetic_order": "none"}, "notes_on_the_results": {"notes": ["Aligned by the mean electrostatic potential, HSE06's valence-band top lies 1.14 eV below r²SCAN's, and its conduction-band bottom 0.41 eV above r²SCAN's, whose gap is 6.79 eV with the supercell's settings. Unless it is said below, a deep level stays put while those edges move, so its depth changes by that edge's shift.", "At a charge of +1, its nearest Ga (at first 1.84 Å away) moves about 0.35 Å outwards, and its nearest Mg (at first 1.93 Å away) moves about 0.25 Å outwards. At a charge of 0, with one unpaired electron and 60% of the atoms' spin on one Ga, its nearest Ga (at first 1.84 Å away) moves about 0.1 Å inwards, and its nearest Mg (at first 1.93 Å away) moves about 0.1 Å outwards. At a charge of −1, its nearest Ga (at first 1.84 Å away) moves about 0.55 Å inwards, and its nearest Mg (at first 1.93 Å away) moves about 0.2 Å inwards.", "These energies put the crystal 17 meV per atom above its competing phases of other formulas, which is within the functional's error, so it is taken as level with them, which narrows the chemical potentials' range or fixes them.", "At a charge of 0 the defect can capture a hole from the valence-band top, which frees 6.20 eV. The atoms then move, by 4.9 amu^½ Å in mass-weighted distance, and give 2.42 eV to phonons, so the emission peaks at 3.79 eV. Of that relaxation, 0.60 eV is the correction for the cell's size, mostly for the ions' polarisation beyond it. The motion and its forces are only those within the cell. By the forces that set off that motion, the phonons' mean energy is 46 meV, and so the Huang–Rhys factor is 53. That makes the band 0.78 eV wide at half its height in the cold, and 0.93 eV at 300 K. The two states' parabolas cross 1.5 eV up, which is the classical barrier to capture without light. Any error in HSE06's gap passes into these energies. Stiff modes rule the phonons' mean energy, so the Huang–Rhys factor is a lower bound. The hole is taken from its band's edge, though by this method it first traps itself in this crystal, by 1.87 eV, which would lower the zero-phonon line by as much. In our tests in GaN, this method's emission peaks were 0.15 to 0.9 eV too low.", "A separate search, for the crystal's doping limits, found this defect lower, with a formation energy at the valence-band top of 7.20 eV at a charge of −1, though perhaps on another site. So a stable charge or a level may be missing or wrong here.", "F₂ is taken as no richer than at 1000 K and 1 bar, and all else is at 0 K. With the Fermi level less than 4.19 eV above the valence-band top its energy is below zero, so it would form until it had pushed the Fermi level back.", "The charge 0 is stable by only 0.11 eV, which is within this method's error, so it may not be stable at all. HSE06 often makes so wide a gap too narrow, by a few tenths of an eV or, in the widest, by over 2 eV, so levels may lie further from one edge or both than is given, and one just inside the true gap may be missed. The edges' error also passes into the formation energies of charged states, and of those with a shallow or localised carrier."]}, "run_times": {"this_property": ["Our DFT code, r²SCAN single point (14 atoms, 75 k-points): 11 s on 4 vCPUs (Intel Xeon).", "Our DFT code, HSE06 single point (14 atoms, 36 k-points): 16 s on 16 vCPUs (AMD EPYC).", "Our DFT code, r²SCAN single point with band energies (14 atoms, 144 k-points, bands at 4 k-points): 12 s on 4 vCPUs (AMD EPYC).", "Our DFT code, r²SCAN DFPT Γ-point phonons, permittivity and Born charges with their ground state (14 atoms, 75 k-points, further k-points of its own for the field's response): 27 s on 16 vCPUs (AMD EPYC).", "pydefect, finite-size charge corrections, 10 runs: 2 to 3 s each on 4 vCPUs, summing to 22 s.", "Its runs, timed or not, include those on the perfect crystal, and any on an element, but not those behind its hull of competing phases."]}}